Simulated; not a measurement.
{"series": "adsorption of a growth species, as the reaction changes (crystal: GaN; face: (0001)-2×2 with N adatoms; cover: H)", "what_changes": "the reaction", "about": "These values are gathered from the members' own records, and the series may have further members that aren't given here. A pair of members is compared in the methods that have both. The methods disagree on it if two put it in opposite orders, each by more than any stated margin, and it's otherwise too close to tell if one is within that margin. Signs are counted likewise. A percentage is null where the mean size is within the margin. Agreement between methods doesn't show that they're right.", "quantities": [{"quantity": "the adsorption energy, in eV", "methods_and_checks": ["Plane-wave PAW DFT on slabs in the DFT code, with no zero-point terms. A learned potential proposed the structures, r²SCAN+rVV10 converged them, and any other method is a single point on those. This sort of step hasn't been checked against measurements. Where 17 of our saddles' energies from the gas were set against experiments, mostly for small molecules on silicon and metals, r²SCAN+rVV10 was off by 0.38 eV on average (70% of their mean size), and too low in 16. On the same structures the error was 0.30 eV (55%) in rev-vdW-DF2, 0.28 eV (51%) in RPBE. RPBE has no dispersion term, so can put a state that dispersion binds, as it does a large adsorbed molecule, far too high. The methods' agreement is therefore also counted without it."], "members": [{"member": "AlCH₃(g) → AlCH₃*", "note": "Its own record lists a doubt. It opens a bond of the surface's as it binds.", "r²SCAN+rVV10": -3.39, "HSE06-D3(BJ)": -3.44, "rev-vdW-DF2": -2.91, "RPBE": -2.52, "ωB97M-V": -3.18}, {"member": "GaCH₃(g) → GaCH₃*", "note": "Its own record lists a doubt. It opens a bond of the surface's as it binds.", "r²SCAN+rVV10": -2.53, "HSE06-D3(BJ)": -2.58, "rev-vdW-DF2": -2.09, "RPBE": -1.59, "ωB97M-V": -2.39}, {"member": "GaCl(g) → GaCl*", "note": "Its own record lists a doubt. It opens a bond of the surface's as it binds.", "r²SCAN+rVV10": -1.76, "HSE06-D3(BJ)": -1.84, "rev-vdW-DF2": -1.29, "RPBE": -0.82, "ωB97M-V": -1.63}, {"member": "GaH(g) → GaH*", "note": "Its own record lists a doubt. It opens a bond of the surface's as it binds.", "r²SCAN+rVV10": -2.6, "HSE06-D3(BJ)": -2.62, "rev-vdW-DF2": -2.14, "RPBE": -1.69, "ωB97M-V": -2.42}, {"member": "InCH₃(g) → InCH₃*", "note": "Its own record lists a doubt. It opens a bond of the surface's as it binds.", "r²SCAN+rVV10": -2.02, "HSE06-D3(BJ)": -2.1, "rev-vdW-DF2": -1.64, "RPBE": -1.08, "ωB97M-V": -1.97}], "agreement": {"margin": 0.03, "all methods but RPBE": {"on_each_member's_sign": {"agree": 5, "disagree": 0}, "on_each_pair's_order": {"agree": 9, "disagree": 0, "too_close_to_tell": 1}}, "all methods": {"on_each_member's_sign": {"agree": 5, "disagree": 0}, "on_each_pair's_order": {"agree": 9, "disagree": 0, "too_close_to_tell": 1}}, "HSE06-D3(BJ) against r²SCAN+rVV10": {"on_each_member's_sign": {"agree": 5, "disagree": 0}, "on_each_pair's_order": {"agree": 10, "disagree": 0}, "mean_difference": -0.056, "mean_absolute_difference_as_percent_of_the_mean_size": 2.3, "mean_absolute_difference_in_changes_between_members_as_percent_of_their_mean_size": 3.9}, "rev-vdW-DF2 against r²SCAN+rVV10": {"on_each_member's_sign": {"agree": 5, "disagree": 0}, "on_each_pair's_order": {"agree": 10, "disagree": 0}, "mean_difference": 0.446, "mean_absolute_difference_as_percent_of_the_mean_size": 18.1, "mean_absolute_difference_in_changes_between_members_as_percent_of_their_mean_size": 6.0}, "ωB97M-V against r²SCAN+rVV10": {"on_each_member's_sign": {"agree": 5, "disagree": 0}, "on_each_pair's_order": {"agree": 9, "disagree": 0, "too_close_to_tell": 1}, "mean_difference": 0.142, "mean_absolute_difference_as_percent_of_the_mean_size": 5.8, "mean_absolute_difference_in_changes_between_members_as_percent_of_their_mean_size": 9.6}, "RPBE against r²SCAN+rVV10": {"on_each_member's_sign": {"agree": 5, "disagree": 0}, "on_each_pair's_order": {"agree": 10, "disagree": 0}, "mean_difference": 0.92, "mean_absolute_difference_as_percent_of_the_mean_size": 37.4, "mean_absolute_difference_in_changes_between_members_as_percent_of_their_mean_size": 4.4}}}]}